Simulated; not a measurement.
{"formula": "HfZrAs2", "space_group": "P6_3mc", "property": "optical response and colour of a metal", "method": {"name": "r²SCAN", "program": "dft", "known_error": "In our tests on 21 metals, its reflectance near 633 nm missed the measured one by 4 percentage points in the median, but by 19 to 28 in copper, TiN and AuAl₂, and in an earlier test by 38 in VN."}, "notes": ["The spectrum is that of independent particles, without local fields or spin–orbit coupling. The free electrons' damping isn't calculated, but taken as 0.1 eV. The transitions between bands are smeared by 0.1 eV, and their lifetimes, which would smooth peaks and dips, are left out.", "A reflectance is a flat surface's at normal incidence, and the colour is that of its mirror reflection in daylight. They and ε are means over polarisations. The film is free-standing and has that mean ε, and the sunlight is AM1.5G. The sphere is far smaller than the wavelength, and a value for a range is a mean over photon energy.", "The lowest plasmon is taken as the first energy at which ε₁ rises through zero with an ε₂ under 2, or under 5 if that zero is sharp. The strongest peak of energy loss can lie far higher. Over 8 eV ε₁ often grazes zero, so the plasmon can be many eV wide, and another zero could have counted. Its energy hasn't been tested against measurement."], "values": {"unscreened_plasma_energy_of_free_electrons_eV": 3.02, "least_unscreened_plasma_energy_over_polarisations_eV": 2.33, "polarisation_of_plasmon_and_onset": "across c", "lowest_plasmon_eV": 18.91, "interband_onset_eV": null, "reflectance_percent": {"450 nm": 38, "550 nm": 47, "633 nm": 54, "650 nm": 54}, "permittivity_at_633_nm": {"ε1": -2.7, "ε2": 17}, "interband_ε2": {"0.5 eV": 49, "0.75 eV": 40, "1 eV": 34, "1.25 eV": 32, "1.5 eV": 28, "2 eV": 16, "3 eV": 10, "5 eV": 10}, "plasmonic_quality_−ε1/ε2_at_633_nm": 0.16, "colour_CIELAB": {"L*": 75, "a*": 3, "b*": 11, "C*": 11}, "sunlight_absorbed_by_an_opaque_piece_percent": 46, "daylight_through_a_10_nm_film_percent": 33, "width_of_hyperbolic_range_eV": 0.0, "absorption_of_a_small_sphere_in_water_um2_per_um3": {"400 to 700 nm": 18, "700 to 1350 nm": 5.5}, "mean_interband_ε2_from_800_to_2500_nm": 36}, "structure": {"cell": {"a": 3.812, "c": 12.795}, "sites": [["Hf", "2b", "1/3", "2/3", 0], ["Zr", "2b", "1/3", "2/3", 0.266], ["As", "2a", 0, 0, 0.3852], ["As", "2b", "1/3", "2/3", 0.6308]], "relaxed_in": "r²SCAN", "starting_structure": "a calculated one from the Open Quantum Materials Database"}, "ground_state": {"method": "r²SCAN", "program": "dft", "energy_above_hull_meV_per_atom": 0, "magnetic_order": "none"}, "notes_on_the_results": {"notes": ["The free electrons' plasma energy is 3.02 eV (3.3 across c and 2.3 along c). The plasmon is given for light polarised across c, where the crystal conducts best. That polarisation's ε₁ first rises through zero at 1.78 eV, but with an ε₂ of 15 that is too damped to count as a plasmon. The lowest zero that is sharp, or has little loss, is the plasmon at 18.91 eV.", "Up to 8 eV, the mean ε₂ of the transitions between bands has a local peak of 12 at 3.2 eV. For light polarised across c, the ε₂ of the transitions between bands is already over 1 at 0.3 eV, the lowest energy that is looked at, so no onset is given. A clear window, in which it stays under 1 just above the plasmon, is looked for only where the plasmon lies under 5 eV.", "At 633 nm, by axis, ε is −0.26 + 15i across c and −7.6 + 22i along c. Depending on the polarisation, it reflects 49% across c and 63% along c, a contrast of 13 points by the unrounded values.", "The absorption of a small sphere of it in water has no strong, clear peak between 0.5 and 5 eV, but rises to 46 μm² per μm³ by 5 eV. The sphere's plasmon needs ε₁ near −3.5 and a small ε₂.", "From 0.3 eV, the lowest energy that is looked at, to 1.49 eV, ε₁ is negative for one polarisation and positive for another, and that is the widest of several such stretches. But to count as hyperbolic it has to be larger in size than ε₂ in both, and no such range is 0.05 eV wide. Within that stretch it comes nearest at 0.53 eV, where ε is −17 + 53i across c and 16 + 53i along c."]}, "run_times": {"this_property": ["r²SCAN single point with independent-particle optics (8 atoms, 576 k-points, 138 bands, k·p interpolation between the k-points): 95 s on 4 vCPUs (AMD EPYC)."]}}